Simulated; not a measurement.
{"material": "amorphous Al₅₅Sc₃₅Si₁₀ oxide", "nominal_atomic_percent": {"Al": 21.57, "O": 60.78, "Sc": 13.73, "Si": 3.92}, "how_its_cells_were_made": "The learned potential PET-MAD-S 1.6 cooled 6 melts of about 102 atoms (starting temperature 3100 to 3600 K) at 68 to 80 K/ps, with its pressure corrected to DFT's, to 45% of their starting temperature, and then to 300 K in a few ps. VASP, in r²SCAN+rVV10 without spin, then relaxed each glass's atoms and volume at 0 K. Springs kept the hot anions from pairing. So fast a quench leaves more disorder than a real glass has, and the composition may really crystallise or unmix.", "cell": "Number 2 of 6. One cell's values scatter about the glass's.", "atoms_in_the_cell": {"Al": 22, "O": 62, "Sc": 14, "Si": 4}, "structure": {"method": "A learned potential's quench, last relaxed in r²SCAN+rVV10 by our DFT code.", "cubic_cell_side_angstrom": 10.685, "positions_angstrom": {"Al": [[8.6, 2.58, 6.23], [4.81, 6.66, 4.88], [8.51, 10.34, 4.71], [4.97, 3.26, 8.55], [1.28, 10.48, 0.14], [2.93, 9.22, 4.2], [8.91, 0.04, 10.61], [6.66, 5.92, 2.7], [1.88, 3.86, 3.12], [0.12, 8.74, 3.52], [0.0, 4.44, 6.62], [3.38, 2.06, 1.03], [6.63, 8.42, 6.5], [4.68, 8.68, 10.4], [5.96, 4.1, 5.67], [1.7, 6.46, 4.63], [2.94, 4.7, 6.88], [0.16, 2.01, 1.37], [2.24, 7.32, 8.56], [9.23, 6.4, 1.86], [7.14, 8.13, 0.32], [7.66, 3.83, 8.7]], "O": [[7.2, 2.69, 2.66], [6.02, 7.65, 9.78], [0.59, 6.76, 8.81], [2.15, 2.65, 4.44], [3.18, 7.41, 4.55], [5.57, 4.89, 1.74], [10.39, 0.31, 0.74], [2.28, 10.58, 5.14], [7.45, 0.08, 3.43], [1.77, 5.65, 3.1], [1.75, 8.89, 2.92], [6.45, 9.8, 7.65], [8.33, 5.43, 9.04], [9.04, 7.92, 8.22], [4.88, 10.35, 9.77], [5.97, 5.29, 4.27], [1.13, 1.49, 6.81], [9.41, 1.68, 2.59], [2.34, 5.72, 0.25], [9.04, 3.08, 7.83], [1.93, 1.12, 1.2], [3.66, 8.07, 9.15], [1.2, 8.69, 0.07], [3.93, 0.12, 7.17], [6.38, 3.83, 7.41], [3.01, 5.86, 8.12], [6.88, 3.1, 10.04], [8.06, 8.97, 5.69], [1.51, 5.19, 5.86], [5.08, 7.89, 6.12], [4.44, 5.29, 6.08], [7.59, 6.88, 1.41], [9.57, 5.85, 6.73], [7.01, 6.78, 7.17], [4.39, 9.69, 3.4], [5.98, 9.15, 1.2], [10.53, 9.76, 7.03], [1.44, 0.37, 9.19], [10.14, 3.19, 5.39], [4.03, 2.79, 10.22], [8.47, 5.35, 3.03], [3.59, 3.12, 7.34], [4.93, 1.59, 1.68], [8.56, 9.01, 10.54], [10.2, 7.79, 2.21], [0.34, 3.38, 2.51], [3.24, 3.54, 2.02], [5.63, 7.4, 3.24], [0.22, 2.92, 10.49], [3.84, 8.05, 1.27], [1.91, 8.28, 7.13], [0.84, 3.96, 8.09], [8.63, 0.86, 6.01], [7.63, 3.49, 5.15], [0.34, 7.56, 4.83], [10.21, 6.01, 0.44], [5.05, 4.95, 9.27], [9.14, 0.66, 9.02], [10.18, 10.24, 4.15], [5.69, 1.56, 8.42], [4.99, 2.74, 4.9], [7.62, 0.76, 0.84]], "Sc": [[5.27, 3.2, 2.92], [1.84, 7.28, 1.53], [8.99, 3.55, 3.56], [0.75, 4.87, 9.95], [0.01, 7.81, 6.82], [4.16, 4.8, 0.34], [5.92, 1.53, 10.57], [1.86, 10.3, 7.33], [0.65, 1.29, 4.94], [10.18, 7.77, 10.13], [5.0, 6.6, 8.18], [3.48, 1.78, 5.8], [8.69, 10.11, 7.56], [0.18, 2.0, 8.64]], "Si": [[5.18, 0.05, 8.18], [4.98, 8.63, 2.38], [7.84, 1.23, 2.4], [8.45, 6.43, 7.8]]}}, "density": {"method": "The volume that VASP's r²SCAN+rVV10 gave after the learned potential's quench.", "known_error": "It was 4% from the measured density (root mean square) in 45 oxide glasses and dense films.", "g_per_cm3": 3.17}, "thermal_conductivity": {"method": "Calculated by the harmonic theory of Allen and Feldman, in r²SCAN+rVV10 without spin, by our plane-wave PAW DFT code. That relaxed the cell's atoms again at its volume, to 0.003 eV/Å, and found its force constants by perturbation theory, at 500 eV and Γ. They were interpolated to 4×4×4 wavevectors, with the long-ranged forces of the Born charges. A mode's diffusivity sums its couplings to the others by the heat flux, and we gave that sum's delta function a Gaussian's standard deviation of 1.3 meV, which is four spacings of the lower half of the modes. The modes have Bose–Einstein statistics, and the structure is frozen at every temperature. Anharmonicity, the long free paths of sound waves, any electrons' heat and a film's interfaces are left out.", "known_error": "It usually reads low, and it failed its check on films. For about 55 bulk oxide glasses at room temperature, it gave a median 0.8 of the measured value, and 0.65 to 1.1 for eight in ten. About a quarter of those were measured as diffusivities, which we multiplied by our own heat capacities. For 19 oxide and nitride films the median was 0.8 too, but that range was 0.5 to 1.6, and it predicted the changes between one laboratory's films no better than assuming none. In–Zn and In–Ga–Zn oxides read 0.45 to 0.75, and no oxide of Hf or Zr could be checked. Other temperatures are nearly unchecked, and the cold values can be much lower still, as Si₃N₄'s was at 100 K.", "at_300_k_w_per_m_k": 1.19, "along_x_y_and_z_at_300_k_w_per_m_k": [1.22, 1.2, 1.13], "by_temperature_w_per_m_k": {"100 K": 0.515, "150 K": 0.773, "200 K": 0.958, "250 K": 1.09, "300 K": 1.19, "400 K": 1.31, "500 K": 1.37, "600 K": 1.42}}, "dielectric_response": {"method": "Perturbation theory in r²SCAN+rVV10 by our DFT code, on a shifted 2×2×2 mesh, with the ions' part from the harmonic modes at Γ. One soft mode can dominate that part in a cell.", "known_error": "These weren't themselves checked against measurements. In 356 oxide cells both constants were a median 2% above those of a method in VASP, whose static constant erred by about 25% against measured oxides. That one was 1.6 to 1.8 times too high for five of nine films with much La or Zr, and only 0.4 to 0.6 of the four highest measured constants, those of Nb₂O₅, SrTa₂O₆, LaLuO₃ and a bismuth borate.", "electronic_dielectric_constant": 3.14, "static_dielectric_constant": 10.1, "mean_born_charges_e": {"Al": 2.74, "O": -1.96, "Sc": 3.45, "Si": 3.18}}, "run_times": ["r²SCAN+rVV10 relaxation, perturbation theory with a field and Allen–Feldman sums in our DFT code (102 atoms): 429 s on 16 vCPUs (AMD EPYC)."]}